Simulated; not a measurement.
{"formula": "Ta3Zn2N", "space_group": "P4_132", "property": "surface energy and work function", "of": {"face": "(1 0 0)", "terminations": ["TaN, with Zn at 0.37 Å beneath it as cut", "Zn, with Ta at 0.20 Å beneath it as cut"]}, "method": {"name": "r²SCAN on a slab", "program": "dft", "known_error": "In our r²SCAN tests, work functions were 0.2 eV too low on average and up to 0.7 (37 faces of 16 crystals), and five elements' mean surface energies within 21% of measurement; compounds' are untested."}, "notes": ["The surface stress is rough: in our test on one face of a metal, it went from 0.8 to 1.9 N/m with the mesh and the thickness.", "The cut breaks 31.1 Ta–Zn (2.86 to 2.97 Å), 16.6 Ta–Ta (2.86 to 2.94 Å), 8.3 Ta–N (2.17 Å) and 6.2 Zn–Zn (2.57 Å) bonds per nm², for the two new faces together.", "The slab's two sides differ, so its energy and stress are their means, and any pair of numbers is in the order of the terminations.", "The slab is bare and stoichiometric. A learned potential (PET-OMat) chose its cut and starting positions, from which r²SCAN relaxed it, with its middle held. A reconstruction may have been missed, and no other thickness was tried.", "The values leave out spin–orbit coupling."], "values": {"mean_surface_energy_J_per_m2": 2.84, "work_function_eV": [3.99, 4.27], "mean_tensile_surface_stress_averaged_over_directions_N_per_m": 2.3, "outer_atoms_move_out_from_slab_middle_A": [{"Ta": -0.26, "N": -0.25}, {"Zn": -0.08}]}, "structure": {"cell": {"a": 6.949}, "sites": [["Ta", "12d", 0.125, 0.2068, 0.4568], ["Zn", "8c", 0.0713, 0.0713, 0.0713], ["N", "4a", 0.375, 0.375, 0.375]], "relaxed_in": "r²SCAN", "starting_structure": "a calculated one from the Alexandria database", "slab": {"atoms": 48, "thickness_A": 13.9, "surface_cell": {"a": 6.95, "b": 6.95, "gamma": 90.0}}}, "ground_state": {"method": "r²SCAN", "program": "dft", "energy_above_hull_meV_per_atom": 14, "magnetic_order": "none"}, "notes_on_the_results": {"notes": ["Another cut of this face gives 2.84 J/m², as the mean of its two sides.", "Another cut of this face gives 2.83 J/m²."]}, "run_times": {"this_property": ["The learned potential PET-OMat, first guess at the structure, which DFT may not use (24 atoms): 6 s on 4 vCPUs (AMD EPYC).", "The learned potential PET-OMat, screening and relaxations of candidate slabs, 4 runs: from 37 s (at most 112 atoms, 1 face) to 80 s (at most 112 atoms, 5 faces) on 16 vCPUs, summing to 4.1 min.", "r²SCAN relaxation in a fixed cell (72 atoms, 24 k-points, cell with vacuum, 5 steps): 6 s on one H100 GPU.", "r²SCAN single point, 3 runs: from 3.0 min (72 atoms, 48 k-points, cell with vacuum) to 8.0 min (24 atoms, 612 k-points) on 4 vCPUs (AMD EPYC), summing to 16 min.", "r²SCAN relaxation in a fixed cell, 5 runs (cell with vacuum): from 43 s (72 atoms, 16 k-points, 6 steps) to 5.9 min (96 atoms, 18 k-points, 7 steps) on 16 vCPUs (AMD EPYC), summing to 13 min.", "r²SCAN single point, 8 runs: from 27 s (24 atoms, 640 k-points) to 4.8 min (96 atoms, 36 k-points, cell with vacuum) on 16 vCPUs (AMD EPYC), summing to 15 min.", "Together these used 9.6 vCPU-hours and 6 s of an H100.", "These runs were for 6 cuts of its faces together."]}}